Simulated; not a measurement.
{"formula": "Sm2O3", "space_group": "Ia-3", "property": "elastic stiffness", "method": {"name": "r²SCAN, from the stresses under strains of about 1% with the atoms relaxed, at 0 K", "program": "our DFT code", "known_error": "In our tests of r²SCAN on semiconductors and insulators without moments, the bulk modulus was typically 6% from the measured one (167 crystals), and the shear modulus 4%, mostly too high (57)."}, "notes": ["The constants are the independent ones, in Voigt's notation.", "The first three moduli are a polycrystal's, as Hill's means of Reuss's and Voigt's bounds, and they give the sound speeds and the Debye temperature. The hydrostatic bulk modulus is a single crystal's, in the limit of zero pressure. The minimum conductivity is Cahill's estimate of what vibrations alone would carry in the same solid fully disordered, at high temperature, and isn't the crystal's.", "An elastically stable crystal can still have unstable vibrations.", "With 4f held in the core, any softening from those electrons' order or their response to a strain is left out. In our tests on 19 such crystals of trivalent lanthanides, eight of them elements, the bulk modulus was typically 4% from the measured one.", "The remaining notes are on the crystal's structure and ground state.", "Sm is calculated as trivalent, with its 4f electrons held in the core, so their moment and levels are left out. Its PAW file is pslibrary's, regenerated with an added f projector that was set by agreement with VASP.", "Sm's empty 4f level may really lie below the conduction band, and narrow the gap.", "The gap in r²SCAN is usually too narrow, unless a real 4f level lies inside it."], "values": {"bulk_modulus_GPa": 141, "shear_modulus_GPa": 57.6, "young_modulus_GPa": 152, "poisson_ratio": 0.32, "elastically_stable": true, "elastic_constants_GPa": {"C11": 204, "C12": 110, "C44": 66.1}, "density_g_per_cm3": 7.09, "hydrostatic_bulk_modulus_GPa": 141, "bulk_modulus_bounds_GPa": [141, 141], "shear_modulus_bounds_GPa": [56.8, 58.4], "universal_anisotropy_index": 0.14, "bulk_over_shear_modulus": 2.46, "young_moduli_along_x_y_z_GPa": [127, 127, 127], "linear_compressibilities_along_x_y_z_per_TPa": [2.36, 2.36, 2.36], "longitudinal_sound_speed_km_per_s": 5.55, "transverse_sound_speed_km_per_s": 2.85, "mean_sound_speed_km_per_s": 3.19, "debye_temperature_K": 375, "minimum_lattice_thermal_conductivity_W_per_m_K": 0.97}, "measured": ["Measured on Sm2O3 (phase not stated): Debye temperature 426 K.", "Measured on Sm2O3 (phase not stated): Poisson's ratio 0.32 (293 K).", "Measured: Young's modulus 183 GPa (cubic).", "Measured: bulk modulus 116 GPa (powder, equation of state).", "Measured: bulk modulus 149 GPa (powder, equation of state).", "Measured: density 7310 kg/m³ (cubic).", "Measured: density 7.255 g/cm³ (cubic).", "Measured on Sm2O3 (C2/m): shear modulus 54.8 GPa (polycrystal, room-temperature moduli extrapolated linearly to zero porosity)."], "structure": {"cell": {"a": 10.933}, "sites": [["Sm", "8a", 0, 0, 0], ["Sm", "24d", 0.2814, 0, 0.25], ["O", "48e", 0.0998, 0.1408, 0.6289]], "relaxed_in": "r²SCAN", "starting_structure": "a calculated one from the Materials Project"}, "ground_state": {"method": "r²SCAN", "program": "our DFT code", "energy_above_hull_meV_per_atom": 0, "magnetic_order_without_4f_moments": "none"}, "run_times": {"this_property": ["Our DFT code, r²SCAN relaxation in a fixed cell for the elastic constants, 3 runs (40 atoms, 3×3×3 k-mesh): from 9 s (1 step) to 34 s (4 steps) on 16 vCPUs (AMD EPYC), summing to 76 s."]}}